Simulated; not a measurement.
{"formula": "NpNF", "space_group": "Pmmn", "property": "relaxed structure and formation energy", "method": {"name": "r²SCAN", "program": "dft", "known_error": "On compounds of Pa to Cm in our tests, with or without rVV10, it missed over 50 measured formation enthalpies by 0.07 to 0.08 eV per atom and 147 volumes by 2.2% on average."}, "notes": ["A learned potential took the relaxation's first steps, and DFT finished it. No distortion of lower symmetry was looked for, except any that an order of spins or orbitals brings, so the crystal may be unstable against one.", "The values with spin–orbit coupling rest on a further run, with no atom moved and the spins started along c. All the others leave it out. With Pa to Cm we haven't tested the coupling's effect on the formation energy against measurement, and it can differ much between functionals and between programs.", "The hull is built from a list of measured and predicted phases of these elements, in the same method. Most of those were relaxed by a learned potential and then loosely by DFT, which in a few left the potential's cell as it was.", "In our tests the cohesive energies of Th to Cm missed by up to 1 eV per atom.", "The formation energy is relative to α-Np, N₂ molecules and F₂ molecules.", "A partly filled 5f shell has several states in r²SCAN, and a calculation can end in one that is up to 0.1 eV per atom above the lowest, with another gap and another ranking of the magnetic orders. An order of the 5f electrons can distort a crystal far more here than it really does: in our tests it strained a cubic one by 3.5%.", "The moments on neptunium are the spins alone, without the orbital moment, which opposes the spin and is usually as large or larger. The real moments on neptunium, and their order, may be quite different, or they may vanish.", "Neptunium has no stable isotope, so this crystal is radioactive.", "r²SCAN can choose the wrong magnetic order, or give one to a crystal that really has none."], "caution": "Some of these results are doubtful; see the notes after them.", "structure": {"origin_choice": 2, "cell": {"a": 3.833, "b": 3.946, "c": 5.738}, "sites": [["Np", "2a", 0.25, 0.25, 0.2016], ["N", "2b", 0.25, 0.75, 0.0163], ["F", "2b", 0.25, 0.75, 0.5206]], "relaxed_in": "r²SCAN", "before_relaxation": {"source": "a guess, made by putting other elements into another crystal's structure, and relaxing or resizing it with learned potentials", "space_group": "P4/nmm", "origin_choice": 2, "cell": {"a": 3.865, "c": 5.718}, "sites": [["Np", "2c", 0.25, 0.25, 0.2023], ["N", "2a", 0.75, 0.25, 0], ["F", "2b", 0.75, 0.25, 0.5]]}}, "values": {"formation_energy_eV_per_atom": -2.777, "energy_above_hull_meV_per_atom": 0, "cohesive_energy_eV_per_atom": 6.12, "band_gap_eV": 0.31, "density_g_per_cm3": 10.33, "volume_Å3_per_atom": 14.47, "magnetic_order": "ferromagnetic", "kind_of_order_is_decided_in_this_method": false, "net_moment_μB_per_formula_unit": 3.0, "formation_energy_with_spin_orbit_eV_per_atom": -2.767, "band_gap_with_spin_orbit_eV": 0.22, "dimensions_of_bonding": 3, "is_polar": false, "nearest_neighbours_Å": {"Np–N": 2.24, "Np–F": 2.49}, "neighbours": {"Np": "4 N (2 at 2.24 and 2 at 2.29 Å) and 4 F (2 at 2.49 and 2 at 2.69 Å) [NpN₄F₄ cube]", "N": "4 Np (2 at 2.24 and 2 at 2.29 Å)", "F": "4 Np (2 at 2.49 and 2 at 2.69 Å)"}, "shortest_distances_of_other_pairs_Å": {"Np–Np": 3.59}, "lowest_mixture_of_other_formulas": [{"formula": "Np2N3", "space_group": "Ia-3", "share_of_atoms": 0.556, "formation_energy_eV_per_atom": -1.549, "structure_is_from": "the Materials Project"}, {"formula": "NpF3", "space_group": "P6_3cm", "share_of_atoms": 0.444, "formation_energy_eV_per_atom": -4.219, "structure_is_by_analogy": true}], "energy_above_that_mixture_meV_per_atom": -42}, "notes_on_the_results": {"notes": ["Opposed spins lay about as low or lower in the rougher runs, and that order may not have been relaxed in the structure by which parallel spins then gained, so the kind of order isn't decided.", "The crystal's relaxation began in space group P4/nmm with 6 atoms in the primitive cell, and didn't keep that symmetry.", "Through its 4 N and 4 F, Np shares edges with 12 Np.", "Another structure of this formula, one built by analogy with a form of CeNF, in space group Pmmn too but with its atoms arranged differently, lies 11 meV per atom above the crystal.", "Whether the band gap is direct is left open, since the calculated cell, of 24 atoms, is nearly 4 copies of a smaller one, whose bands it folds together. r²SCAN puts the filled 5f levels of neptunium too high and the empty ones too low, so the real gap may be much wider than r²SCAN's, as it was by 1.5 to 2 eV in our tests of three dioxides.", "Spin–orbit coupling changes the gap by at most a third, and on average narrows the direct gaps by under a third of the least one, so the bands are taken not to be inverted by it."]}, "run_times": {"relaxation_and_ground_state": ["The learned potential PET-OMat, first guess at the structure, which DFT may not use (6 atoms): 11 s on 4 vCPUs (AMD EPYC).", "r²SCAN single point, 13 runs: from 7 s (6 atoms, 100 k-points, spin-polarised) to 54 s (6 atoms, 972 k-points, spin-polarised) on 4 vCPUs (AMD EPYC), summing to 5.0 min.", "r²SCAN single point, 12 runs (spin-polarised): from 11 s (12 atoms, 250 k-points, light settings) to 16 min (24 atoms, 216 k-points) on 16 vCPUs, summing to 34 min.", "r²SCAN relaxation, 5 runs (spin-polarised): from 23 s (6 atoms, 490 k-points, 7 steps) to 5.5 min (24 atoms, 60 k-points, 10 steps) on 16 vCPUs, summing to 12 min.", "r²SCAN single point with band energies, 4 runs (24 atoms, spin-polarised): from 5.3 min (40 k-points, bands at 24 k-points) to 24 min (216 k-points, bands at 45 k-points) on 16 vCPUs (Intel Xeon), summing to 71 min.", "r²SCAN+SOC single point with band energies, 2 runs (24 atoms, 40 k-points): 10 min (bands at 24 k-points) and 69 min (with a search for the band edges over many further k-points) on 16 vCPUs (Intel Xeon).", "Together these used 52 vCPU-hours."]}}